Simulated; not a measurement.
{"formula": "Mn4Co3Ru", "space_group": "Pmmm", "property": "electric field gradients and quadrupole couplings", "method": {"name": "r²SCAN", "program": "dft", "known_error": "In our tests on 74 crystals, none a known magnet or with a U, 83 quadrupole couplings lay typically 10% from the measured ones, but small ones can be far off, and in four salts with nearly degenerate d orbitals Fe's Mössbauer splittings were mostly 1.6 to 3 times too large."}, "notes": ["The gradients are for atoms at rest. Vzz is the tensor's principal value of largest size. A coupling is the size of eQVzz/h, for the isotope's tabulated quadrupole moment Q (Stone, IAEA, INDC(NDS)-0833, 2021). A site's number counts its element's sites in the structure's order.", "The gradients are those of the magnetic state, whose order, uneven filling of the orbitals or slight distortion can give a site a gradient or an asymmetry that the structure's symmetry forbids. Where it makes a site's atoms differ, the largest is given. An NQR line leaves out the hyperfine field of that order, which would split it.", "The remaining notes are on the crystal's structure and ground state.", "r²SCAN puts the magnetic metals Cr, Fe and Co too low in energy beside many of their compounds, so one that has been made can seem unstable, most of all where that element is among its competing phases.", "r²SCAN can give a metal moments that are too large, or that the real one lacks, and can choose the wrong order.", "r²SCAN's large moments on Mn made several metals' volumes over 5% too large in our tests."], "caution": "Some of these results are doubtful; see the notes after them.", "values": {"sites": {"Mn1": {"Vzz_1e21_V_per_m2": -0.38, "asymmetry": 0.13, "isotope": "55Mn", "quadrupole_coupling_size_MHz": 3.06, "highest_NQR_line_MHz": 0.915}, "Mn2": {"Vzz_1e21_V_per_m2": 0.96, "asymmetry": 0.87, "isotope": "55Mn", "quadrupole_coupling_size_MHz": 7.66, "highest_NQR_line_MHz": 2.07}, "Mn3": {"Vzz_1e21_V_per_m2": 0.44, "asymmetry": 0.86, "isotope": "55Mn", "quadrupole_coupling_size_MHz": 3.55, "highest_NQR_line_MHz": 0.96}, "Co1": {"Vzz_1e21_V_per_m2": -0.28, "asymmetry": 0.71, "Vzz_axis": "along a", "isotope": "59Co", "quadrupole_coupling_size_MHz": 2.82, "highest_NQR_line_MHz": 0.572}, "Co2": {"Vzz_1e21_V_per_m2": -0.79, "asymmetry": 0.13, "Vzz_axis": "along a", "isotope": "59Co", "quadrupole_coupling_size_MHz": 8.01, "highest_NQR_line_MHz": 1.71}, "Ru": {"Vzz_1e21_V_per_m2": 3.51, "asymmetry": 0.47, "isotope": "101Ru", "quadrupole_coupling_size_MHz": 39.1, "highest_NQR_line_MHz": 11.3}}}, "structure": {"cell": {"a": 2.869, "b": 4.099, "c": 8.173}, "sites": [["Mn", "1a", 0, 0, 0], ["Mn", "1c", 0, 0, 0.5], ["Mn", "2r", 0, 0.5, 0.2412], ["Co", "1f", 0.5, 0.5, 0], ["Co", "2s", 0.5, 0, 0.2484], ["Ru", "1h", 0.5, 0.5, 0.5]], "relaxed_in": "r²SCAN", "starting_structure": "a calculated one from the Alexandria database"}, "ground_state": {"method": "r²SCAN", "program": "dft", "energy_above_hull_meV_per_atom": 88, "magnetic_order": "ferromagnetic"}, "notes_on_the_results": {"notes": ["By Löwdin's projections, Co1's d orbitals hold 7.87 electrons, and dxy + dx²−y² − (dxz + dyz)/2 − dz² is 0.00, with z along the axis of Vzz; Co2's d orbitals hold 7.86 electrons, and dxy + dx²−y² − (dxz + dyz)/2 − dz² is −0.02, with z along the axis of Vzz. These counts move charge from anions to cations, so they compare only between sites with like neighbours, and to about 0.03 electron. A positive imbalance makes Vzz more positive, but uneven p orbitals, which aren't counted, often outweigh it.", "At Mn1, Mn2, Mn3 and Ru, a coarser mesh of k-points may change the gradient by up to a quarter, or by 0.04 × 10²¹ V/m² where it is small.", "Where the asymmetry is near 1, Vzz's sign and axis say little."]}, "run_times": {"this_property": ["r²SCAN single point with electric field gradients, 2 runs (8 atoms, spin-polarised): 65 s (1,980 k-points) and 2.1 min (3,920 k-points) on 16 vCPUs (AMD EPYC).", "r²SCAN single point (8 atoms, 900 k-points, spin-polarised): 45 s on 16 vCPUs (AMD EPYC).", "Together these used 63 vCPU-minutes."]}}